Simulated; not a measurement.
{"conductor": "WC (WC type)", "space_group": "P-6m2 (187)", "shape": "a free-standing (0001) film with both faces ending in W", "atoms_in_the_bare_cut's_repeat": "W11C10", "nominal_thickness_nm_at_r²SCAN's_lattice": 2.98, "series": ["The (0001) films of WC (WC type) with both faces ending in W", "Conductors' bare films of about 3 nm in thickness"], "about": "The ballistic conductance counts the channels that are open along the current, with the atoms at rest. It's the most that this perfect periodic structure could pass, with ideal contacts, and isn't a resistivity: a real line conducts far less once it's longer than a mean free path, and roughness can scatter its surface's states most.", "method": "Plane-wave PAW DFT in VASP, in r²SCAN, PBEsol, RPBE and PBEsol+SOC, at 450 eV, with the datasets C and W_sv, about 15 Å of vacuum and no dipole correction. The structure is r²SCAN's, and in PBEsol and RPBE it's scaled evenly to that method's own bulk volume, without being relaxed again. PBEsol+SOC adds spin–orbit coupling to PBEsol's converged potential, without further self-consistency. The self-consistent run, which gives the work function, has a Gaussian smearing of 0.06 eV, and k-points that span 60 Å or more. In its fixed potential we took the bands and their slopes at 508 k-points in r²SCAN, on a mesh that is 2 times as fine near the Fermi level. Our own script then continued each level linearly across its cell of that mesh, found the chemical potential at 300 K, and averaged the number of open channels over the electrons' energies. The bulk's values are calculated likewise, along the same direction. The nominal thickness is that of a layer that holds the conductor's atoms at the bulk's mean volume for an atom. The excess energy is at 0 K, over as much of the bulk crystal as its atoms make, with the rest as W metal. That is a lower bound, as the conductor may form a richer compound before it can stand beside that element. 1 fΩ m² is 10⁻¹⁵ Ω m², and one quantum is 77.5 µS.", "structure_found_by": "It's a flat cut through the crystal. It keeps r²SCAN's bulk lattice along its plane, in the shortest repeat. PBEsol relaxed all its atoms, both as cut and from a shaken start with no symmetry. The shaken one ended no lower, to within 7 meV, so r²SCAN then relaxed the other. Longer repeats and other packings weren't searched, so it needn't be the lowest form, and a real film might reconstruct or break up. r²SCAN's relaxation has 0.1 eV of smearing, and k-points that span 40 Å or more. With those it also tried a start with parallel moments and one with mixed signs. No moment of 0.1 μB stayed that lowers the cell by 3 meV, so the final runs start with no spin.", "tests": "Our sums gave free electrons' exact conductance within 1% in one, two and three dimensions, but they can miscount at a node or a small gap, usually upwards, unless the mesh there is very fine. Several metals' bulk conductances are within about 1% of those that a second code, our DFT code, gave by another method, and CoSi's and CuAl2's within 3%. A finer mesh moved most tested bulks' by at most about 1%. In seven films, of Cu, Ru, Mo, NiAl, MoP, CoSi and NbAs, a cutoff of 600 eV, 5 Å more vacuum, denser k-points or a finer mesh for the bands moved r²SCAN's conductance by at most 1.1%, its excess energy by 0.4% and its work function by 0.03 eV (0.7%). ", "lab_check": "The conductance hasn't been checked against measurements. The work functions missed our check, on 24 clean faces of ten elements, in films of 1.5 nm or more, against Derry, Kern and Worth's recommended values (as arXiv:1902.07811 quotes them). On average r²SCAN's were 0.28 eV (5.9%) off, PBEsol's 0.20 eV (4.2%) and RPBE's 0.41 eV (8.7%), mostly too low, where our mark was 5%. Their changes between faces were 38 to 43% off, against a mark of 35%, though about 89% had the right sign.", "results": {"r²SCAN": {"ballistic_conductance_along": {"[11-20]": {"in_quanta_of_2e2_over_h_per_nm_of_width": 11.7, "per_area_of_the_cross_section_per_fOhm_m2": 0.305, "the_bulk's_per_fOhm_m2": 0.264, "over_the_bulk's": 1.15, "quanta_with_the_chemical_potential_shifted_by_eV": {"-0.2": 14.9, "-0.1": 13.5, "+0.1": 9.78, "+0.2": 8.88}, "conductivity_over_the_bulk's_if_all_states_had_one_lifetime": 1.1}, "[1-100]": {"in_quanta_of_2e2_over_h_per_nm_of_width": 11.7, "per_area_of_the_cross_section_per_fOhm_m2": 0.304, "the_bulk's_per_fOhm_m2": 0.264, "over_the_bulk's": 1.15, "quanta_with_the_chemical_potential_shifted_by_eV": {"-0.2": 14.9, "-0.1": 13.4, "+0.1": 9.77, "+0.2": 8.91}, "conductivity_over_the_bulk's_if_all_states_had_one_lifetime": 1.1}}, "density_of_states_at_the_chemical_potential_per_eV_and_atom_of_the_conductor": 0.158, "the_bulk's_density_of_states": 0.135, "work_function_eV": 5.13, "excess_energy_eV_per_atom": 0.155, "excess_energy_per_nominal_surface_J_m2": 3.54}, "PBEsol": {"lengths_scaled_by": 0.9952, "ballistic_conductance_along": {"[11-20]": {"in_quanta_of_2e2_over_h_per_nm_of_width": 13.1, "per_area_of_the_cross_section_per_fOhm_m2": 0.342, "the_bulk's_per_fOhm_m2": 0.303, "over_the_bulk's": 1.13, "quanta_with_the_chemical_potential_shifted_by_eV": {"-0.2": 16.5, "-0.1": 15.2, "+0.1": 11.5, "+0.2": 10.3}, "conductivity_over_the_bulk's_if_all_states_had_one_lifetime": 1.1}, "[1-100]": {"in_quanta_of_2e2_over_h_per_nm_of_width": 13.1, "per_area_of_the_cross_section_per_fOhm_m2": 0.341, "the_bulk's_per_fOhm_m2": 0.303, "over_the_bulk's": 1.13, "quanta_with_the_chemical_potential_shifted_by_eV": {"-0.2": 16.5, "-0.1": 15.2, "+0.1": 11.5, "+0.2": 10.3}, "conductivity_over_the_bulk's_if_all_states_had_one_lifetime": 1.1}}, "density_of_states_at_the_chemical_potential_per_eV_and_atom_of_the_conductor": 0.19, "the_bulk's_density_of_states": 0.15, "work_function_eV": 5.03, "excess_energy_eV_per_atom": 0.157, "excess_energy_per_nominal_surface_J_m2": 3.63}, "RPBE": {"lengths_scaled_by": 1.0065, "ballistic_conductance_along": {"[11-20]": {"in_quanta_of_2e2_over_h_per_nm_of_width": 12.1, "per_area_of_the_cross_section_per_fOhm_m2": 0.313, "the_bulk's_per_fOhm_m2": 0.275, "over_the_bulk's": 1.14, "quanta_with_the_chemical_potential_shifted_by_eV": {"-0.2": 15.6, "-0.1": 14.2, "+0.1": 10.4, "+0.2": 9.24}, "conductivity_over_the_bulk's_if_all_states_had_one_lifetime": 1.1}, "[1-100]": {"in_quanta_of_2e2_over_h_per_nm_of_width": 12.1, "per_area_of_the_cross_section_per_fOhm_m2": 0.312, "the_bulk's_per_fOhm_m2": 0.275, "over_the_bulk's": 1.14, "quanta_with_the_chemical_potential_shifted_by_eV": {"-0.2": 15.6, "-0.1": 14.2, "+0.1": 10.4, "+0.2": 9.29}, "conductivity_over_the_bulk's_if_all_states_had_one_lifetime": 1.1}}, "density_of_states_at_the_chemical_potential_per_eV_and_atom_of_the_conductor": 0.18, "the_bulk's_density_of_states": 0.151, "work_function_eV": 4.86, "excess_energy_eV_per_atom": 0.139, "excess_energy_per_nominal_surface_J_m2": 3.13}, "PBEsol+SOC": {"lengths_scaled_by": 0.9952, "ballistic_conductance_along": {"[11-20]": {"in_quanta_of_2e2_over_h_per_nm_of_width": 12.7, "per_area_of_the_cross_section_per_fOhm_m2": 0.332, "the_bulk's_per_fOhm_m2": 0.298, "over_the_bulk's": 1.11, "quanta_with_the_chemical_potential_shifted_by_eV": {"-0.2": 15.7, "-0.1": 14.6, "+0.1": 11.4, "+0.2": 10.6}, "conductivity_over_the_bulk's_if_all_states_had_one_lifetime": 1.08}, "[1-100]": {"in_quanta_of_2e2_over_h_per_nm_of_width": 12.8, "per_area_of_the_cross_section_per_fOhm_m2": 0.333, "the_bulk's_per_fOhm_m2": 0.298, "over_the_bulk's": 1.12, "quanta_with_the_chemical_potential_shifted_by_eV": {"-0.2": 15.6, "-0.1": 14.6, "+0.1": 11.5, "+0.2": 10.7}, "conductivity_over_the_bulk's_if_all_states_had_one_lifetime": 1.08}}, "density_of_states_at_the_chemical_potential_per_eV_and_atom_of_the_conductor": 0.181, "the_bulk's_density_of_states": 0.156}}, "agreement_on_the_conductance_per_area": {"[11-20]": {"range_across_methods_as_percent_of_their_mean": 12, "it_is": "above the bulk's in every method"}, "[1-100]": {"range_across_methods_as_percent_of_their_mean": 12, "it_is": "above the bulk's in every method"}}, "inside_the_film": {"about": "In r²SCAN. The shares of the conductance along [11-20] weigh each state by its projections on the atoms' spheres, which favour d orbitals.", "layers": 21, "spacings_of_the_top_layers_in_the_bulk_and_here_A": [[1.42, 1.355], [1.42, 1.447], [1.42, 1.41]], "percent_of_the_conductance_by_layer_from_the_top": [["W", 16.8], ["C", 1.9], ["W", 6.8], ["C", 0.9], ["W", 5.9], ["C", 0.8], ["W", 5.8], ["C", 1.0], ["W", 6.0], ["C", 1.1], ["W", 6.2], ["C", 1.1], ["W", 6.0], ["C", 1.0], ["W", 5.8], ["C", 0.8], ["W", 5.9], ["C", 0.9], ["W", 6.8], ["C", 1.9], ["W", 16.8]], "surface_states": {"about": "States with over three quarters of their weight within 5 Å of the outermost atoms. We haven't tested which of them are topological.", "percent_of_the_conductance": 35, "percent_of_the_atoms_that_lie_there": 38}}, "structure_in_r²SCAN": {"repeat_A": [[2.9164, 0.0, 0.0], [1.4582, 2.5256, 0.0]], "currents'_directions": {"[11-20]": [1.0, 0.0, 0.0], "[1-100]": [0.0, -1.0, 0.0]}, "atoms_A": [["W", 0.0, 0.0, 7.536], ["C", 1.458, 0.842, 8.891], ["W", 0.0, 0.0, 10.338], ["C", 1.458, 0.842, 11.748], ["W", 0.0, 0.0, 13.182], ["C", 1.458, 0.842, 14.593], ["W", 0.0, 0.0, 16.021], ["C", 1.458, 0.842, 17.437], ["W", 0.0, 0.0, 18.86], ["C", 1.458, 0.842, 20.279], ["W", 0.0, 0.0, 21.7], ["C", 1.458, 0.842, 23.121], ["W", 0.0, 0.0, 24.54], ["C", 1.458, 0.842, 25.963], ["W", 0.0, 0.0, 27.379], ["C", 1.458, 0.842, 28.807], ["W", 0.0, 0.0, 30.218], ["C", 1.458, 0.842, 31.652], ["W", 0.0, 0.0, 33.062], ["C", 1.458, 0.842, 34.509], ["W", 0.0, 0.0, 35.864]]}, "run_times": ["r²SCAN relaxation of a bulk crystal, in VASP, 4 runs (1 to 2 atoms): 13 to 41 s each on 16 vCPUs (AMD EPYC, Intel Xeon).", "r²SCAN bands of a bulk crystal, in VASP (2 atoms): 1,062 s on 16 vCPUs (AMD EPYC).", "PBEsol relaxation of a bulk crystal, in VASP, 4 runs (1 to 2 atoms): 5 to 50 s each on 16 vCPUs (AMD EPYC, Intel Xeon).", "PBEsol bands of a bulk crystal, in VASP (2 atoms): 257 s on 16 vCPUs (AMD EPYC).", "RPBE relaxation of a bulk crystal, in VASP, 4 runs (1 to 2 atoms): 10 to 38 s each on 16 vCPUs (AMD EPYC, Intel Xeon).", "RPBE bands of a bulk crystal, in VASP (2 atoms): 310 s on 16 vCPUs (AMD EPYC).", "PBEsol bands with spin–orbit coupling of a bulk crystal, in VASP (2 atoms): 1,563 s on 16 vCPUs (AMD EPYC).", "PBEsol relaxation of a film, in VASP, 2 runs (21 atoms): 512 to 2,408 s each on 16 vCPUs (AMD EPYC, Intel Xeon).", "r²SCAN relaxation of a film, in VASP (21 atoms): 1,081 s on 16 vCPUs (AMD EPYC).", "r²SCAN single point of a film, in VASP, 2 runs (21 atoms): 968 to 3,521 s each on 16 vCPUs (AMD EPYC, Intel Xeon).", "r²SCAN bands of a film, in VASP (21 atoms): 5,167 s on 16 vCPUs (AMD EPYC).", "r²SCAN single point of a bulk crystal, in VASP, 2 runs (1 to 2 atoms): 15 to 33 s each on 16 vCPUs (AMD EPYC, Intel Xeon).", "PBEsol bands of a film, in VASP (21 atoms): 3,843 s on 16 vCPUs (AMD EPYC).", "PBEsol single point of a bulk crystal, in VASP, 2 runs (1 to 2 atoms): 16 to 19 s each on 16 vCPUs (AMD EPYC, Intel Xeon).", "RPBE bands of a film, in VASP (21 atoms): 3,463 s on 16 vCPUs (AMD EPYC).", "RPBE single point of a bulk crystal, in VASP, 2 runs (1 to 2 atoms): 11 to 18 s each on 16 vCPUs (AMD EPYC, Intel Xeon).", "PBEsol bands with spin–orbit coupling of a film, in VASP (21 atoms): 3,473 s on 16 vCPUs (AMD EPYC)."]}